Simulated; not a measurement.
{"step": "MoCp2Cl2* + BH2* → MoCp2Cl* + BH2Cl*", "abbreviations": {"Cp": "cyclopentadienyl, C5H5"}, "face": "Mo(110)", "about": "Part of a network of reactions for the thermal atomic layer deposition of Mo on itself. The slab was cut from the crystal at rev-vdW-DF2's lattice (a = 3.149 Å), and is 6.7 Å thick, with its lowest 50% of atoms held. In rev-vdW-DF2's tests of this slab with Cl, CO and an adatom, a finer k-mesh than the energies' moved an energy of adsorption by up to 0.03 eV (1.5%), a wider cell (where the site was the same) by 0.02 eV (0.8%), and more held layers by 0.02 eV (0.9%), where the percentages are of those energies' mean size. ", "method": "Plane-wave PAW DFT in our DFT code. rev-vdW-DF2 made the structures and vibrations, from starts that learned potentials proposed, and r²SCAN+rVV10, optB88-vdW and RPBE are single points on those structures. optB88-vdW is close kin to rev-vdW-DF2, so their agreement shows little, and RPBE has no dispersion, so it binds large fragments too weakly. A star marks what is adsorbed. Each fragment is alone in its cell on a clean face, where a film that grows is crowded and rough. Energies are electronic, with no zero-point energy unless they say so. The slab is Mo100, with its lowest 50 atoms held, in a cell of 1.75 nm² by 27.5 Å, with a dipole correction. Its k-mesh is 2×2 shifted for structures and 3×3 for energies, which are extrapolated from a Gaussian smearing of 0.2 eV. Each energy had a search for lower electronic states. rev-vdW-DF2's also tested for a magnet, and the other methods have spin only where it found one. Wavenumbers are with the slab held still, so by the reduced mass the stretch of a bond to one of its atoms is too low, by up to about half where that atom is much the lighter. Reactants and products are each at their lowest found, and apart, from runs that aren't among those timed here. For a metal complex that any cycle doses, a whole silane, H2, O2, O3 and N2O, that is only among the forms in which it lands from the gas. Atoms count as bonded within 1.22 times the sum of their covalent radii plus 0.1 Å, and hollows of different stacking aren't told apart.", "search": "The learned potential PET-MAD began 36 scans and 80 guesses with the bonds half made, and refined the lowest, which it also tried at 24 other places. Another learned potential climbed from 32 copies of the lowest tops. A second search began from a low pose of MoCp2Cl2* that DFT had relaxed. DFT tried 4 of the lowest paths, and a lower one may exist. Moves between sites and conformers are taken to be faster than the step. One calculator jumped between all these structures, which is the likely cause of any warning on its trajectory's energy.", "known_errors": ["Against 15 barriers of small molecules on Ru, Rh, Ir and NiAl, derived from measurements (three are those of functionals that match molecular beams, one of them RPBE), the mean absolute error was 0.41 eV (46% of the mean size) in rev-vdW-DF2, 0.50 (55%) in r²SCAN+rVV10, 0.35 (39%) in optB88-vdW and 0.16 (18%) in RPBE. On average rev-vdW-DF2 put the 7 from the gas 0.56 eV (77%) too low, the 5 splittings on the surface 0.29 eV (31%) too low and the 3 recombinations 0.28 eV (22%) too high. In rev-vdW-DF2, 29 differences between them of over 0.2 eV (0.87 on average) were 58% off, and 86% had the right sign. So rev-vdW-DF2 missed our pass mark (0.2 eV and 25%, with differences under 50% off and 85% right in sign). RPBE met it. Trends between faces are barely tested. No measured case had a halogen, a precursor or a large ligand, or was on Mo or a silicide.", "In all 26 whole reactions that were checked against tabulated enthalpies (of metal halides, carbonyls and RuO₄), all four methods put the way from the gaseous precursor to the film too far uphill, by a mean 1.6 to 1.9 eV a molecule (47% to 57% of the mean size). Their spread doesn't show this error, and how it's shared among the steps is unknown.", "A random 162 steps were searched again on PET-MAD alone, about three times as hard and from another seed. In rev-vdW-DF2 its top was over 0.1 eV lower (about 14% of a typical barrier) in 24, and that much higher in 11. Only 10 of the lower ones were converged saddles that lead to the products, and those were at most 0.5 eV lower.", "As a test of the program alone, VASP made r²SCAN+rVV10 single points on the same structures for 1099 steps of smaller fragments without spin. Its barriers differed from our DFT code's by a mean 0.004 eV (0.6% of their mean size), and by at most 0.03."], "outcome": "The top is a saddle that was converged on DFT's forces, with a negative curvature along its mode. DFT relaxations from its two sides gave the structures before and after it. Those could stop at 0.05 eV/Å, so either may be a shelf and no true minimum.", "top_above_the_reactants_eV": {"rev-vdW-DF2": 1.0, "r²SCAN+rVV10": 1.11, "optB88-vdW": 1.05, "RPBE": 1.05, "range": "0.11 eV, 10% of their mean size (0.11 eV without RPBE)"}, "reaction_energy_eV": {"rev-vdW-DF2": -2.37, "r²SCAN+rVV10": -2.41, "optB88-vdW": -2.19, "RPBE": -1.72, "range": "0.69 eV, 32% of their mean size (0.22 eV without RPBE)", "signs": "agree"}, "rates": {"about": "By transition-state theory, at kT/h over the highest in free energy of the top and the two sides, with no tunnelling, diffusion or count of equivalent paths. Where two fragments meet, a constant is per site, and is to be multiplied by both coverages. The adsorbate's atoms vibrate harmonically on a rigid slab, with imaginary modes and those under 50 cm⁻¹ raised to that, which understates the entropy of what is loosely bound.", "°C": [200, 300, 400], "forward": {"rev-vdW-DF2_zero_point_change_to_the_top_eV": 0.0, "rev-vdW-DF2_prefactor_over_the_top_at_300_°C_per_s": "2.2e+12", "log10_rate_constant_per_s": {"rev-vdW-DF2": [1.7, 3.6, 4.9], "r²SCAN+rVV10": [0.5, 2.6, 4.0], "optB88-vdW": [1.2, 3.1, 4.5], "RPBE": [1.2, 3.1, 4.5], "range": [1.2, 1.0, 0.9], "range_without_RPBE": [1.2, 1.0, 0.9]}}, "backward": {"rev-vdW-DF2_zero_point_change_to_the_top_eV": 0.0, "rev-vdW-DF2_prefactor_over_the_top_at_300_°C_per_s": "3.2e+13", "log10_rate_constant_per_s": {"rev-vdW-DF2": [-22.3, -16.0, -11.6], "r²SCAN+rVV10": [-24.0, -17.5, -12.8], "optB88-vdW": [-20.9, -14.9, -10.7], "RPBE": [-16.0, -10.9, -7.2], "range": [8.0, 6.6, 5.6], "range_without_RPBE": [3.1, 2.6, 2.1]}}}, "in_rev-vdW-DF2": {"apart": {"MoCp2Cl2*": "Mo to 1 Mo; C to 2 Mo (×2); C to 1 Mo (×3); H to 1 Mo; Cl to 2 Mo; Cl to 1 Mo", "BH2*": "B to 4 Mo; H to 1 Mo (×2)", "MoCp2Cl*": "Mo to 4 Mo; C to 2 Mo (×6); C to 1 Mo (×4); Cl to 3 Mo", "BH2Cl*": "B to 3 Mo; H to 1 Mo (×2); Cl to 1 Mo"}, "along_the_path": {"before": {"eV_against_the_top_on_the_structures_mesh": -0.9, "parting_Mo1–Cl23_Å": 2.54, "forming_Cl23–B24_Å": 3.46, "bonded": "Mo to 1 Mo; C to 3 Mo; C to 1 Mo (×3); H to 1 Mo (×3); C to 2 Mo; Cl to 2 Mo (×2); B to 4 Mo"}, "top": {"eV_against_the_top_on_the_structures_mesh": 0.0, "parting_Mo1–Cl23_Å": 3.48, "forming_Cl23–B24_Å": 1.9, "bonded": "Mo to 1 Mo; C to 3 Mo; C to 1 Mo (×3); H to 1 Mo (×3); C to 2 Mo; Cl to 2 Mo; Cl to 1 Mo; B to 3 Mo"}, "after": {"eV_against_the_top_on_the_structures_mesh": -3.85, "parting_Mo1–Cl23_Å": 4.21, "forming_Cl23–B24_Å": 1.9, "bonded": "Mo to 4 Mo; C to 3 Mo; H to 2 Mo; C to 2 Mo; C to 1 Mo (×3); Cl to 3 Mo; Cl to 1 Mo; B to 3 Mo; H to 1 Mo (×2)"}}, "at_the_top": {"bonds_to_the_slab_Å": {"Mo1–Mo(s)": [3.02], "C12–Mo(s)": [2.34, 2.37, 2.63], "C14–Mo(s)": [2.22], "H15–Mo(s)": [2.02], "C16–Mo(s)": [2.6], "C18–Mo(s)": [2.24], "C20–Mo(s)": [2.26, 2.54], "Cl22–Mo(s)": [2.54, 2.56], "Cl23–Mo(s)": [2.64], "B24–Mo(s)": [2.3, 2.33, 2.39], "H25–Mo(s)": [2.01], "H26–Mo(s)": [1.97]}, "own_bonds_Å": {"Mo1–C2": 2.23, "Mo1–C4": 2.31, "C2–C4": 1.43, "Mo1–C6": 2.36, "C4–C6": 1.42, "Mo1–C8": 2.29, "C6–C8": 1.42, "Mo1–C10": 2.21, "C2–C10": 1.45, "C8–C10": 1.44, "Mo1–C12": 2.26, "Mo1–H13": 1.8, "C12–H13": 1.27, "Mo1–C14": 2.22, "C12–C14": 1.51, "C14–H15": 1.16, "C14–C16": 1.44, "C16–C18": 1.45, "C12–C20": 1.53, "C18–C20": 1.48, "Mo1–Cl22": 2.56, "Cl23–B24": 1.9, "B24–H25": 1.27, "B24–H26": 1.28}, "bader_charge_e": -2.01, "bader_charges_e": {"Mo1": 1.09, "C2": -0.14, "C4": -0.13, "C6": -0.1, "C8": -0.11, "C10": -0.14, "C12": -0.47, "C14": -0.35, "C16": -0.14, "C18": -0.2, "C20": -0.28, "Cl22": -0.66, "Cl23": -0.65, "B24": 0.86}, "work_function_eV": {"clean": 4.84, "with_it": 3.87}, "d_band_centre_of_the_bonded_atoms_when_clean_eV": -0.2, "largest_move_of_a_slab_atom_Å": 0.23, "wavenumbers_cm-1": "47i 46 54 64 89 97 100 104 122 134 178 187 199 231 237 270 330 337 351 362 367 428 452 520 528 554 571 576 609 635 661 690 726 758 787 799 800 808 810 812 821 840 853 859 898 922 971 980 988 992 1014 1033 1038 1048 1096 1160 1184 1194 1228 1239 1273 1313 1328 1352 1402 1405 1747 1914 1992 2255 3006 3056 3093 3133 3134 3145 3152 3157", "structure_Å": "Mo1 0.00 0.00 2.99; C2 -0.56 -1.11 4.84; H3 -1.08 -2.07 4.86; C4 0.86 -0.91 4.93; H5 1.61 -1.69 4.91; C6 1.11 0.49 5.01; H7 2.09 0.95 5.04; C8 -0.13 1.18 4.94; H9 -0.26 2.26 4.97; C10 -1.17 0.20 4.85; H11 -2.24 0.41 4.83; C12 -1.92 0.17 1.80; H13 -1.53 -0.81 2.50; C14 -1.38 1.53 2.17; H15 -0.39 1.97 1.75; C16 -2.48 2.45 2.36; H17 -2.37 3.47 2.74; C18 -3.72 1.71 2.40; H19 -4.56 1.99 3.04; C20 -3.42 0.31 2.04; H21 -3.97 -0.48 2.56; Cl22 2.23 0.89 2.11; Cl23 0.43 -3.44 2.72; B24 1.80 -4.25 1.69; H25 2.91 -3.72 2.00; H26 1.74 -5.51 1.95; Mo(s) -0.55 -0.65 0.09; Mo(s) -3.23 -0.63 0.00; Mo(s) -1.42 2.04 0.01; Mo(s) -4.20 1.90 0.22; Mo(s) 2.24 -0.65 0.09; Mo(s) 1.32 1.98 -0.02; Mo(s) 0.34 -3.21 0.10; Mo(s) 3.12 -3.22 0.06; Mo(s) 1.32 -5.79 0.04"}}, "notes": ["MoCp2Cl2* is taken as it lands from the gas, with no full bond from its Mo to the slab. A form with one may be much lower, and may be the one in which it lands on another face.", "Whatever has over nine atoms other than H is in a wider cell than the rest. Each energy is taken against its own cell's clean slab.", "Past the top further bonds part, to give MoH(cyclo[CCHCHCHCH])(Cp)* + BH2Cl* + Cl*, so the path doesn't end at the equation's products, and any backward rate follows only from detailed balance."], "doubts": ["Some of these results are doubtful; see the notes after them."], "notes_on_the_results": {"doubts": ["MoCp2Cl* has a ring that lies on the slab, and holds its Mo by only one carbon, so it's well on the way to splitting."]}, "run_times": ["a search for a fragment's poses with the learned potential PET-MAD (123 atoms): 696 s on 16 vCPUs (AMD EPYC).", "a search for a step's saddles with the learned potential PET-MAD, 2 runs (126 atoms): 4,893 to 5,867 s each on 16 vCPUs (Intel Xeon).", "rev-vdW-DF2 search for a saddle and its ends in our DFT code, with the learned potential PET-MAD choosing the steps, 3 runs (126 atoms): 3,101 to 12,785 s each on 16 vCPUs (AMD EPYC, Intel Xeon).", "rev-vdW-DF2 relaxation of a slab in our DFT code (100 atoms): 112 s on 16 vCPUs (AMD EPYC).", "rev-vdW-DF2 single point on a slab in our DFT code, with a search for lower electronic states, 2 runs (100 atoms): 46 to 698 s each on 16 vCPUs (AMD EPYC).", "r²SCAN+rVV10 single point on a slab in our DFT code, with a search for lower electronic states, 2 runs (100 to 126 atoms): 342 to 416 s each on 16 vCPUs (AMD EPYC, Intel Xeon).", "optB88-vdW single point on a slab in our DFT code, with a search for lower electronic states, 2 runs (100 to 126 atoms): 82 to 260 s each on 16 vCPUs (AMD EPYC, Intel Xeon).", "RPBE single point on a slab in our DFT code, with a search for lower electronic states, 2 runs (100 to 126 atoms): 78 to 219 s each on 16 vCPUs (AMD EPYC, Intel Xeon).", "searches for saddles and their ends with a learned potential, and not DFT (126 atoms): 30 s on one shared H100.", "a run of our DFT code that needed more memory (126 atoms): 406 s on 16 vCPUs (AMD EPYC).", "rev-vdW-DF2 single point on a slab in our DFT code, with a search for lower electronic states (126 atoms): 552 s on 32 vCPUs (Intel Xeon).", "rev-vdW-DF2 force constants of an adsorbate by finite differences in our DFT code, 5 runs (126 atoms): 1,142 to 3,293 s each on 16 vCPUs (AMD EPYC, Intel Xeon)."]}